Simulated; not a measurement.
{"formula": "Ni2Si", "space_group": "P6_3/mmc", "property": "phonon-limited electrical resistivity", "method": {"name": "An attempt at harmonic phonons and their coupling to the electrons by linear response in r²SCAN, without spin–orbit coupling", "program": "dft", "known_error": "In our tests, several metals that have been made had an imaginary phonon in PBEsol, and of the 48 that didn't, three had one in r²SCAN."}, "notes": ["The remaining notes are on the crystal's structure and ground state.", "A real form can lie above another if it is made at high pressure or temperature. DFT can also misrank two forms, as r²SCAN puts rutile above anatase, and hcp Co above bcc."], "values": {"resistivity_300K_microohm_cm": null}, "structure": {"cell": {"a": 3.87, "c": 4.926}, "sites": [["Ni", "2a", 0, 0, 0], ["Ni", "2c", "1/3", "2/3", 0.25], ["Si", "2d", "1/3", "2/3", 0.75]], "relaxed_in": "r²SCAN", "starting_structure": "a calculated one from the Materials Project"}, "ground_state": {"method": "r²SCAN", "program": "dft", "energy_above_hull_meV_per_atom": 50, "magnetic_order": "none"}, "notes_on_the_results": {"notes": ["No value is given. In r²SCAN it has an imaginary harmonic phonon, of 4.2i meV at q = (0.33, 0, 0) in the reciprocal axes of the cell that is given. The crystal may distort, or be held by its atoms' own motion, or the functional may be wrong. A mode this small can also come from too few k-points. In that phonon, Ni has 74% of the atoms' mean square displacement and Si 26%. That displacement is 79% along c and 21% in the plane of a and b. Of the mean square motion between Ni and its nearest neighbours (Ni and Si), 15% is along the bonds and the rest across them. The run stops at the first phonon past about 2.5i meV, so any that it hadn't reached may be more strongly imaginary.", "The remaining notes are on the crystal's structure and ground state.", "The crystal lies 50 meV per atom above another structure of this formula, a measured one (COD 2310985) in space group Pnma."]}, "run_times": {"this_property": ["r²SCAN single point, 2 runs (6 atoms): 3 s (180 k-points) and 5 s (1,690 k-points) on 4 vCPUs (AMD EPYC).", "r²SCAN relaxation (6 atoms, 800 k-points, 3 steps): 8 s on 4 vCPUs (Intel Xeon 6975P-C).", "r²SCAN DFPT electron–phonon coupling with its ground state, Boltzmann resistivity and Eliashberg equations, stopped early after an imaginary phonon (6 atoms, 9×9×9 k-mesh, 3×3×3 q-mesh): 8.8 min on 60 vCPUs (Intel Xeon).", "Together these used 8.8 vCPU-hours."]}}